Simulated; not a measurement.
{"film": "amorphous InGaZnO₄", "defect": "two H in an oxygen vacancy", "method": "Plane-wave PAW DFT in VASP 6.6.1, with the potentials In_d, Ga_d_GW, Zn, O and H, at 450 eV, in a periodic amorphous cell of about 72 metal atoms, made self-consistent at the one k-point (¼, ¼, ¼). Each run begins with a rough one in PBEsol, which in a charged cell gives a BRMIX warning, as it starts from neutral atoms. Every run is a single point at a structure that r²SCAN relaxed in our DFT code, in a cell that a learned potential had quenched. A defect's structure is a minimum from a search about one site. It needn't be the lowest there, nor its charge the stable one. The cell has one defect for about 100 O, and a uniform background cancels any charge. Its O are matched to the perfect film's by the least movement, which also names any vacant site, and a distance from the defect is from the nearest of that site and its H. r²SCAN and LAK are meta-GGAs, and HSE06 is a screened hybrid. A shift is a core electron's binding energy, as XPS sees it, less its element's mean in the perfect cell. An initial-state shift has no hole, and is that of the depth of r²SCAN's 1s level, for the metals too. A shift with the hole comes from the cost in total energy of taking an electron from one atom's O 1s, In 3d, Ga 2p or Zn 2p shell and out of the cell, while the valence electrons relax, without spin, and the atoms and the other core electrons are held. That cost less the 1s level's depth is set against its mean over eight O, or two atoms of that metal, drawn at random from the perfect cell, and the difference is added to the initial-state shift. A defect's cell is aligned with the perfect one on the levels of the half of the atoms that lie furthest from the defect. The atoms described are any hydroxyl's O, the nearest metal to any H on metal and, where electrons are trapped, the nearby metal or pair of metals whose spheres gain most s electrons in r²SCAN. Beside an H, those must also match the metals that hold the electrons in our DFT code. If that leaves no O or no metal, the most changed one is added, which is that within 4 Å whose 1s level the defect moves most, up or down. In, Ga and Zn count as bonded to O within 2.65, 2.35 and 2.5 Å, and to H within 2.45, 2.2 and 2.25, and H to O within 1.3.", "film's_making": "The film is modelled by 8 cubic, periodic and stoichiometric cells of 168 atoms, with no surface and no hydrogen of their own. A learned potential cooled each from a melt, at 10 K/ps from 1,900 to 700 K, at no pressure. r²SCAN relaxed the cells to zero pressure, though a cube keeps a shear stress of about 1 GPa, and aged them: it put a vacancy (neutral, and +2) or a proton at each O, or a hydride beside each metal atom, relaxed, undid that and relaxed again, and kept any form that was over 0.04 eV lower with no O–O or metal–metal bond. A wider search can still find lower ones. A sputtered or ALD film isn't made so, and its structure may differ.", "known_errors": "An initial-state shift can have the wrong sign beside a defect: in our first 450 or so defects, r²SCAN's hole added 0.4 to 1.0 eV at a hydroxyl, and took 0.3 to 1.0 eV from a metal with trapped electrons, 0.2 ± 0.1 from a hydride's metal and 0.1 ± 0.2 from an O beside a vacancy. Beside a charged defect that was alone, with no free carriers, the shifts would be roughly 0.2 eV higher for each positive charge and lower for each negative one, which can be 100% of them, and that isn't added. The few drawn atoms leave the zero of the shifts with a hole unsure by about 0.04 eV, or 8% of a shift of 0.5 eV. In five defects' cells, a cutoff of 600 eV or four k-points moved r²SCAN's shifts by at most 0.01 eV, or 2% of their mean size. Between gases, such shifts were within about 5% of those of PySCF with all electrons, though each metal had only two or three gases. No larger cell was tried, and no second code has repeated a film.", "lab_check": "Against hydroxyls' measured O 1s shifts in eight crystalline hydroxides and oxyhydroxides, r²SCAN's were 14% (0.16 eV) off on average, mostly too small, which passes our bar of 25%. LAK's and HSE06's were 12% off. In amorphous InGaZnO₄, ZnGa₂O₄ and ZnAl₂O₄, seven separations of O 1s from a metal's line, less the same in that metal's own oxide, were 92% (0.23 eV) off in r²SCAN, which misses that bar, though the sources themselves scatter by 0.1 to 0.3 eV. The shifts of metal–metal bonds in GaSe and InSe had the right sign and were 33% too small, but are too few for a test. No shift at a vacancy or a hydride was checked.", "series": "XPS shifts: pairs of H in oxygen vacancies in amorphous InGaZnO₄", "cell": {"name": "cell 8, site 114", "atoms_with_no_defect": "In24 Ga24 Zn24 O96", "side_Å": 12.92, "film's_density_g/cm³": 5.84}, "charge": "+2", "hydrogen_is": "one H on metal and a hydroxyl", "metals_about_the_vacant_site_in_the_perfect_film": "Ga2Zn", "atoms_within_4_Å_of_the_defect_or_described_below,_by_their_numbers_in_this_cell,_xyz_in_Å": "the vacant site: -0.04 -0.11 -0.27; H 167: 0.00 0.00 0.00; H 168: -2.58 -2.81 0.58; O 80: -3.28 -2.86 -0.08; Ga 39: 1.62 0.55 -0.02; Ga 34: -1.43 0.81 0.60; O 146: -1.93 -5.24 0.29; Zn 55: -1.38 0.39 -2.38; O 142: -2.74 -0.30 1.10; In 20: -4.06 -0.92 -0.42; In 22: -3.72 -4.84 -0.68; O 101: -3.69 -2.43 3.06; O 145: -0.84 1.82 1.93; O 147: -2.12 1.62 -0.94; O 162: 2.66 -0.73 -0.80; O 81: 1.58 2.27 -0.67; O 137: 2.15 1.11 1.65; Ga 40: -5.13 -2.93 2.11; Ga 28: -0.36 -4.57 -0.46; O 78: -2.31 -1.12 -2.08; O 161: 0.55 -3.12 0.32; O 74: -5.53 -1.54 0.94; O 124: -1.24 -4.12 -2.08; O 118: -5.30 -4.50 1.10; O 149: -0.83 -3.77 3.20; Zn 59: -3.21 -0.50 2.99; O 151: -0.41 1.75 -3.15; O 116: 1.01 -1.48 3.01; Ga 46: 0.56 -3.09 2.20; Zn 49: 0.90 1.85 2.93; In 21: -1.27 -5.69 2.29; Ga 32: -1.46 -2.55 -2.95; Zn 69: -2.89 -3.77 4.17; O 135: 0.21 -2.00 -3.60; O 100: -5.15 -4.11 -1.99; In 2: 2.76 -2.85 -0.08; O 114: -3.16 -5.60 3.29", "atoms": [{"line": "O 1s of atom 80", "is": "a hydroxyl's O", "neighbours_(and_how_many_O_each_metal_has)": "In at 2.12 Å (6 O), In at 2.12 Å (6 O); H at 0.963 Å", "from_the_defect_Å": 0.96, "in_the_perfect_film": "Ga at 1.86 Å (4 O), In at 2.09 Å (5 O), In at 2.14 Å (6 O)", "moved_from_there_Å": 0.05, "initial-state_shift_in_r²SCAN_eV": -0.11, "of_which_the_change_from_the_perfect_film_eV": 0.68, "shift_with_the_hole_eV": {"r²SCAN": 0.73, "LAK": 0.84, "HSE06": 0.71}}, {"line": "Ga 2p of atom 39", "is": "the nearest metal to an H on metal", "neighbours": "O at 1.83, 1.84 and 1.84 Å; H at 1.71 Å; nearest metal Ga at 3.06 Å", "from_the_defect_Å": 1.71, "in_the_perfect_film": "O at 1.83, 1.84, 1.85 and 1.86 Å; nearest metal Ga at 3.07 Å", "moved_from_there_Å": 0.08, "initial-state_shift_in_r²SCAN_eV": 0.85, "of_which_the_change_from_the_perfect_film_eV": 0.74, "shift_with_the_hole_eV": {"r²SCAN": 0.7, "LAK": 0.67, "HSE06": 0.76}}], "other_atoms_within_4_Å": {"columns": "the atom (and its neighbours), its distance from the defect in Å, its initial-state shift in r²SCAN, and the change in that from the perfect film, in eV", "rows": ["Ga 34 (3 O and 1 H, was 4 O) 1.75 0.69 0.77", "O 146 (In2Ga) 2.53 -0.22 -0.03", "Zn 55 (3 O, was 4 O) 2.55 1.20 0.85", "O 142 (InGaZn) 2.57 0.12 0.30", "In 20 (6 O) 2.60 -0.24 -0.07", "In 22 (6 O, was 5 O) 2.65 0.22 0.14", "O 101 (GaZn2) 2.74 -0.21 0.13", "O 145 (Ga2Zn) 2.78 0.24 0.20", "O 147 (InGa2Zn) 2.78 0.87 0.54", "O 162 (InGa2) 2.83 0.61 0.30", "O 81 (In2Ga) 2.85 0.13 0.25", "O 137 (InGa2Zn) 2.93 0.64 0.12", "Ga 40 (4 O) 2.98 -0.07 0.24", "Ga 28 (5 O) 3.02 0.27 -0.21", "O 78 (In2GaZn) 3.08 0.42 0.18", "O 161 (InGa2) 3.12 0.51 0.15", "O 74 (In2Ga, was In3Ga) 3.23 -0.34 -0.28", "O 124 (Ga2Zn, was InGa2Zn) 3.25 0.12 -0.63", "O 118 (In2Ga2, was InGa2) 3.25 0.39 0.47", "O 149 (InGaZn2) 3.29 0.26 0.05", "Zn 59 (4 O) 3.40 0.01 0.12", "O 151 (In3Zn) 3.45 0.45 0.15", "O 116 (Ga2Zn) 3.51 0.37 0.06", "Ga 46 (4 O) 3.54 0.02 0.04", "Zn 49 (4 O) 3.58 0.18 0.03", "In 21 (6 O) 3.60 -0.42 -0.10", "Ga 32 (4 O) 3.71 -0.07 -0.27", "Zn 69 (5 O) 3.73 0.12 -0.04", "O 135 (Ga2Zn) 3.84 0.39 -0.30", "O 100 (In2Ga) 3.86 -0.08 -0.02", "In 2 (6 O) 3.92 0.47 0.16", "O 114 (In3Zn) 3.93 -0.17 -0.04"]}, "initial-state_shifts_in_r²SCAN_of_the_cell's_94_O_other_than_a_hydroxyl's": {"mean_change_from_the_perfect_film_of_the_19_within_4_Å_eV": 0.08, "greatest_eV": {"here": 0.87, "at_the_same_sites_in_the_perfect_film": 0.99}, "number_over_+0.8_eV": {"here": 1, "at_the_same_sites_in_the_perfect_film": 1}}, "rough_addition_to_the_shifts_beside_the_defect_if_it_were_alone,_with_no_background_or_free_carriers,_as_a_point_charge_in_the_film's_calculated_static_permittivity_eV": 0.4, "mean_seconds_for_one_hole_on_16_vCPUs,_with_the_last_two_starting_from_r²SCAN's_orbitals": {"the start in PBEsol": 276, "r²SCAN": 530, "LAK": 598, "HSE06": 2931}, "run_times": ["r²SCAN ground state, with core levels and field gradients, in VASP, 2 runs (168 to 169 atoms): 492 to 924 s each on 16 vCPUs (AMD EPYC, Intel Xeon).", "single points with a core hole in r²SCAN, then LAK, then HSE06, in VASP, 2 runs (169 atoms): 4,257 to 4,419 s each on 16 vCPUs (AMD EPYC, Intel Xeon).", "LAK ground state, with core levels and field gradients, in VASP (169 atoms): 1,007 s on 16 vCPUs (AMD EPYC).", "HSE06 ground state, with core levels and field gradients, in VASP (169 atoms): 2,951 s on 16 vCPUs (AMD EPYC)."]}